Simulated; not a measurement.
{"formula": "Mg2Co3O8", "space_group": "P6_3mc", "property": "piezoelectric response", "method": {"name": "r²SCAN+U (U = 2.3 eV on Co), from the Berry phases and stresses of strained cells, the Born charges and the vibrations at Γ, at 0 K, with those charges from Berry phases, and with the electronic permittivity in HSE06, in its magnetic order", "program": "dft", "known_error": "In our tests of r²SCAN on three crystals like wurtzite, d₃₃ was 2 to 20% from the measured one, and a soft crystal's coefficients, or those whose electrons' and atoms' parts largely cancel, can be much further off; none of those tests was on a magnet."}, "notes": ["Perturbation theory here doesn't take r²SCAN with spin, so the electronic permittivity, on which k² and g rest in part, is HSE06's. In our tests HSE06's electronic permittivity was 5% below the measured one in MnO, and 7 to 25% below PBEsol+U's in four oxides.", "The coefficients are the independent ones of one domain, in Voigt's notation, with x along a and y in the plane of a and b. e is for a held strain, and d for a free crystal. Both change sign in the inverted crystal.", "The remaining notes are on the crystal's structure and ground state.", "In our tests on oxides, the gap in r²SCAN with a U missed measured ones by 0.5 eV on average, and was about as often too wide as too narrow.", "r²SCAN+U can choose the wrong magnetic order, or give one to a crystal that really has none."], "caution": "The crystal's structure or ground state is in some doubt; see the notes after the results.", "structure": {"cell": {"a": 5.648, "c": 9.236}, "sites": [["Mg", "2b", "1/3", "2/3", 0], ["Mg", "2b", "1/3", "2/3", 0.4033], ["Co", "6c", 0.1641, 0.8359, 0.6802], ["O", "2a", 0, 0, 0.0733], ["O", "2b", "1/3", "2/3", 0.788], ["O", "6c", 0.1575, 0.8425, 0.2788], ["O", "6c", 0.4813, 0.5187, 0.5655]], "relaxed_in": "r²SCAN+U (U = 2.3 eV on Co)", "starting_structure": "a calculated one from the Alexandria database"}, "values": {"largest_longitudinal_e_C_per_m2": 0.24, "largest_longitudinal_d_pC_per_N": 1.7, "largest_shear_d_pC_per_N": 4.2, "size_of_hydrostatic_d_pC_per_N": 0.3, "largest_longitudinal_g_mV_m_per_N": 21.7, "largest_thickness_coupling_k2_percent": 0.2, "largest_shear_thickness_coupling_k2_percent": 0.8, "largest_clamped_film_e31f_C_per_m2": 0.29, "largest_harvesting_figure_GPa": 1.4, "e_C_per_m2": {"e15": 0.22, "e31": 0.23, "e33": -0.11}, "d_pC_per_N": {"d15": 4.2, "d31": 0.8, "d33": -1.3}, "elastic_constants_GPa": {"C11": 320, "C12": 130, "C13": 105, "C33": 209, "C44": 53.4}}, "ground_state": {"method": "r²SCAN+U", "program": "dft", "energy_above_hull_meV_per_atom": 79, "magnetic_order": "ferromagnetic", "kind_of_order_is_decided_in_this_method": false}, "notes_on_the_results": {"notes": ["The longitudinal e is largest in size along any direction 57° from c, at +0.24 C/m². Of that, −0.02 comes from the electrons with the atoms held, and +0.26 from the atoms' shifts, to which the vibration at 496 cm⁻¹ (92% O, by kinetic energy) gives +0.36.", "A plate's most nearly longitudinal thickness vibration has a coupling k² of up to 0.2%, with the plate's normal along any direction 50° from c. Along it, the static permittivity with the cell held is 11.0, and the stiffness against stretching is 248 GPa. A shear thickness vibration's k² is up to 0.8%, with the normal along any direction normal to c. Its motion is along (x, y, z) = (0.00, 0.00, 1.00) if the normal lies along x, with an e of 0.22 C/m² in size and a stiffness at zero field of 53.4 GPa. The static permittivity along that normal is 13.9.", "In a film that its substrate holds in the plane, the transverse coefficient e₃₁,f, which is the charge on its faces for a stretch in the plane, is up to 0.29 C/m² in size, with the film's normal along any direction 59° from c. With that normal, e₃₁,f is −0.29 C/m² for a stretch along (x, y, z) = (−0.52, 0.00, 0.86) if the normal lies between x and z, against +0.01 for one across that. Of the −0.29, −0.01 comes from the electrons with the atoms held, and −0.28 from the atoms' shifts, to which the vibration at 496 cm⁻¹ (92% O, by kinetic energy) gives −0.53. The harvesting figure e₃₁,f²/ε is up to 1.4 GPa, with the normal along c, where the film's relative permittivity is 6.9.", "In size, the largest longitudinal d is 1.7 pC/N, along any direction 59° from c. The largest voltage coefficient g of a plate with electrodes on its faces, which is d over the free crystal's permittivity, both along its normal, is 21.7 mV m/N, along c. The largest shear coefficient of any cut is 4.2 pC/N in size, with the field along any direction normal to c, and the shear in a plane that contains the field. The hydrostatic coefficient, which is the polarisation that an equal pressure on all sides gives, is 0.3 pC/N in size. For a field along the polar axis, in whichever sense gives the larger result, the least of the three principal strain coefficients is −0.8 pC/N. That is no further from zero than its error of 0.8 pC/N, so its sign isn't settled.", "For comparison, the crystal was relaxed again and calculated wholly in PBEsol, with a U of 3.32 eV on Co. Its volume there is the same. Its gap on the k-mesh is then 0.94 eV. That gives a largest longitudinal e of 0.27 C/m² and d of 1.9 pC/N. That relaxation, and any run in PBEsol with phonons or Berry phases, count in this record's times, but not in its values.", "The remaining notes are on the crystal's structure and ground state.", "The magnetic order is undecided, since the lowest states are too close to rank with confidence.", "The gap depends on the order: in r²SCAN+U and on the same k-points, another state, with opposed spins and no net moment, has a gap that is 0.23 eV wider."]}, "run_times": {"this_property": ["r²SCAN+U finite-difference Γ-point phonons with their ground state (26 atoms, 144 k-points, spin-polarised): 16 min on 16 vCPUs (Intel Xeon).", "r²SCAN+U single point with Berry-phase polarisation, 26 runs (26 atoms, spin-polarised): from 17 s (144 k-points) to 2.8 min (196 k-points) on 16 vCPUs, summing to 31 min.", "HSE06 single point (26 atoms, 48 k-points, spin-polarised): 4.9 min on 16 vCPUs (Intel Xeon).", "HSE06 DFPT permittivity and Born charges with their ground state (26 atoms, 48 k-points, further k-points of its own for the field's response, spin-polarised): 16 min on 32 vCPUs (Intel Xeon).", "PBEsol+U single point, 4 runs (26 atoms, spin-polarised): from 19 s (48 k-points) to 53 s (192 k-points) on 4 vCPUs (AMD EPYC), summing to 2.4 min.", "PBEsol+U search for the lowest filling of the orbitals (26 atoms, 18 k-points, spin-polarised, light settings): 82 s on 4 vCPUs (AMD EPYC).", "PBEsol+U relaxation (26 atoms, 100 k-points, spin-polarised, 5 steps): 21 s on 16 vCPUs (AMD EPYC).", "PBEsol+U single point with band energies, 2 runs (26 atoms, 196 k-points, spin-polarised): 27 s (bands at 30 k-points) and 34 s (bands at 66 k-points) on 16 vCPUs (AMD EPYC).", "PBEsol+U single point with band energies (26 atoms, 196 k-points, bands at 6 k-points, spin-polarised): 55 s on 4 vCPUs (AMD EPYC).", "PBEsol+U DFPT Γ-point phonons, permittivity and Born charges with their ground state (26 atoms, 144 k-points, further k-points of its own for the field's response, spin-polarised): 3.5 min on 16 vCPUs (AMD EPYC).", "PBEsol+U single point with Berry-phase polarisation, 5 runs (26 atoms, 320 k-points, spin-polarised): 12 to 35 s each on 16 vCPUs, summing to 2.4 min.", "Together these used 25 vCPU-hours."]}}